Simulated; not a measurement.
{"formula": "Ir2ZnB2", "space_group": "I4/mmm", "property": "surface energy and work function", "of": {"face": "(1 0 1)", "terminations": ["Zn, with B at 0.72 Å beneath it as cut", "B, with Ir at 0.35 Å beneath it as cut"]}, "method": {"name": "r²SCAN on a slab", "program": "dft", "known_error": "In our r²SCAN tests, work functions were 0.2 eV too low on average and up to 0.7 (37 faces of 16 crystals), and five elements' mean surface energies within 21% of measurement; compounds' are untested."}, "notes": ["The surface stress is rough: in our test on one face of a metal, it went from 0.8 to 1.9 N/m with the mesh and the thickness.", "The slab's two sides differ, so its energy and stress are their means, and any pair of numbers is in the order of the terminations.", "The slab is bare and stoichiometric. A learned potential (PET-OMat) chose its cut and starting positions, from which r²SCAN relaxed it, with its middle held. A reconstruction may have been missed, and no other thickness was tried.", "The values leave out spin–orbit coupling."], "caution": "Some of these results are doubtful; see the notes after them.", "values": {"mean_surface_energy_J_per_m2": 2.13, "work_function_eV": [3.97, 5.29], "mean_tensile_surface_stress_averaged_over_directions_N_per_m": 2.7, "outer_atoms_move_out_from_slab_middle_A": [{"Zn": -0.03}, {"B": -0.25}]}, "structure": {"cell": {"a": 2.967, "c": 12.607}, "sites": [["Ir", "4e", 0, 0, 0.3729], ["Zn", "2a", 0, 0, 0], ["B", "4d", 0, 0.5, 0.25]], "relaxed_in": "r²SCAN", "starting_structure": "a measured one from the Crystallography Open Database", "slab": {"atoms": 30, "thickness_A": 17.3, "surface_cell": {"a": 2.97, "b": 6.64, "gamma": 102.9}}}, "ground_state": {"method": "r²SCAN", "program": "dft", "energy_above_hull_meV_per_atom": 0, "magnetic_order": "none"}, "notes_on_the_results": {"notes": ["The final run, on a finer mesh than the relaxation's, leaves forces of up to 0.10 eV/Å, so the moves are rough.", "The cut breaks 20.8 Ir–Zn (2.64 Å), 10.4 B–B (2.10 Å), 10.4 Ir–B (2.15 Å), 10.4 Ir–Ir (2.97 Å) and 5.2 Zn–Zn (2.97 Å) bonds per nm², for the two new faces together.", "Another cut of this face gives 2.11 J/m²."]}, "run_times": {"this_property": ["The learned potential PET-OMat, first guess at the structure, which DFT may not use (5 atoms): 7 s on 4 vCPUs (AMD EPYC).", "The learned potential PET-OMat, screening and relaxations of candidate slabs, 3 runs (at most 112 atoms): from 36 s (1 face) to 2.6 min (13 faces) on 16 vCPUs, summing to 3.9 min.", "r²SCAN relaxation in a fixed cell, 3 runs (cell with vacuum): from 74 s (60 atoms, 39 k-points, 6 steps) to 2.0 min (30 atoms, 65 k-points, 11 steps) on 16 vCPUs (Intel Xeon), summing to 5.0 min.", "r²SCAN relaxation in a fixed cell (10 atoms, 169 k-points, cell with vacuum, 4 steps): 13 s on 4 vCPUs (AMD EPYC).", "r²SCAN single point, 4 runs: from 36 s (10 atoms, 2,185 k-points) to 2.6 min (30 atoms, 171 k-points, cell with vacuum) on 16 vCPUs (Intel Xeon), summing to 7.1 min.", "r²SCAN single point, 4 runs: from 18 s (10 atoms, 361 k-points, cell with vacuum) to 40 s (5 atoms, 3,933 k-points) on 4 vCPUs (AMD EPYC), summing to 2.0 min.", "Together these used 4.4 vCPU-hours.", "These runs were for 4 cuts of its faces together."]}}